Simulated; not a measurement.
{"formula": "Ta2AlC", "space_group": "P6_3/mmc", "property": "the optical frequencies, with the atoms that move in each", "method": {"name": "lattice dynamics at Γ, starting from the crystal as relaxed in MS2", "program": "VASP 6.6.1", "run_in": "MS2", "as_run": ["VASP calculated the vibrations at Γ from displacements in MS2, for the relaxed crystal."], "in_general": "The harmonic frequencies at the zone centre of the primitive cell are calculated in the ground state's own method and magnetic order, for a metal or an insulator. They leave out the longitudinal shift, anharmonicity and the rest of the zone, so they can't show that a crystal is stable. Against 15 or more crystals' measurements, r²SCAN's and HSE06's highest frequency was typically 2 or 3% off, more if soft. Our DFT code gives the force constants, or VASP the forces on displaced atoms, from which our own scripts take them. The scripts impose the crystal's symmetry and the acoustic sum rule, and find the modes."}, "notes": ["VASP calculated the vibrations at Γ from displacements in MS2, for the relaxed crystal."], "structure": {"cell": {"a": 3.067, "c": 13.853}, "sites": [["Ta", "4f", "1/3", "2/3", 0.5902], ["Al", "2c", "1/3", "2/3", 0.25], ["C", "2a", 0, 0, 0]], "relaxed_in": "MS2", "starting_structure": "a calculated one from the Materials Project"}, "values": {"lowest_optical_vibration_at_Γ_in_cm⁻¹": 66, "highest_vibration_at_Γ_without_the_longitudinal_shift_in_cm⁻¹": 685}, "notes_on_the_results": {"notes": ["Optical vibrations at Γ in cm⁻¹, each with the element that has the largest share of its kinetic energy: 66 (×2, 97% Ta), 96 (97% Ta), 118 (×2, 88% Ta), 134 (×2, 100% Ta), 169 (94% Ta), 190 (×2, 93% Al), 190 (×2, 88% Al), 196 (100% Ta), 341 (94% Al), 356 (93% Al), 661 (97% C), 662 (97% C), 685 (×2, 97% C), 685 (×2, 97% C).", "Each element's frequency in cm⁻¹, if one of its atoms moved in every primitive cell, all in step, with the other atoms held, as a root mean square over sites and directions: Ta 145, Al 246 and C 667. That leaves out the forces between an atom and its own copies, the nearest 3.1 Å away, so an atom that moved alone could be far faster. The root mean square of all the frequencies at Γ, with the three acoustic ones as zero, is 370 cm⁻¹."]}, "run_times": {"this_calculation": ["VASP, MS2 forces in one displaced cell for Γ phonons, 5 runs (8 atoms, 1,024 k-points): 3.4 to 14 min each on 16 vCPUs, summing to 43 min."]}}